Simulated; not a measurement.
{"formula": "Ag3AsSe3", "space_group": "R3c", "property": "electric field gradients and quadrupole couplings", "method": {"name": "r²SCAN", "program": "dft", "known_error": "In our tests on 74 crystals, 83 quadrupole couplings of various elements lay typically 10% from the measured ones, and within 25% four times in five, though small ones can be far off."}, "notes": ["The gradients are for atoms at rest. Vzz is the tensor's principal value of largest size. A coupling is the size of eQVzz/h, for the isotope's tabulated quadrupole moment Q (Stone, IAEA, INDC(NDS)-0833, 2021).", "The remaining notes are on the crystal's structure and ground state.", "A real form can lie above another if it is made at high pressure or temperature. DFT can also misrank two forms, as r²SCAN puts rutile above anatase, and hcp Co above bcc.", "r²SCAN puts Cu's and Ag's filled d levels too high, so such a compound's gap is typically 0.6 to 1.1 eV too narrow, and can close."], "caution": "The crystal's structure or ground state is in some doubt; see the notes after the results.", "values": {"sites": {"Ag": {"Vzz_1e21_V_per_m2": -13.2, "asymmetry": 0.6}, "As": {"Vzz_1e21_V_per_m2": -13.9, "asymmetry": 0.0, "Vzz_axis": "along c", "isotope": "75As", "quadrupole_coupling_size_MHz": 104, "highest_NQR_line_MHz": 52.2}, "Se": {"Vzz_1e21_V_per_m2": 28.8, "asymmetry": 0.21}}}, "structure": {"cell": {"a": 11.389, "c": 8.957}, "sites": [["Ag", "18b", 0.0306, 0.4071, 0], ["As", "6a", 0, 0, 0.1219], ["Se", "18b", 0.2132, 0.4517, 0.6569]], "relaxed_in": "r²SCAN", "starting_structure": "a measured one from the Crystallography Open Database"}, "ground_state": {"method": "r²SCAN", "program": "dft", "energy_above_hull_meV_per_atom": 18, "magnetic_order": "none"}, "notes_on_the_results": {"notes": ["By Löwdin's projections, As's p orbital along the axis of Vzz holds 1.13 electrons, and the two across it 0.87 each on average. These counts move charge from anions to cations, so they compare only between sites with like neighbours, and to about 0.03 electron. In our tests such counts followed large changes of a gradient, but not always those of about 10%.", "The remaining notes are on the crystal's structure and ground state.", "The crystal lies 18 meV per atom above another structure of this formula, in space group Pnma."]}, "run_times": {"this_property": ["r²SCAN single point with electric field gradients (14 atoms, 5×5×5 k-mesh): 29 s on 4 vCPUs (AMD EPYC).", "r²SCAN single point (14 atoms, 5×5×5 k-mesh): 45 s on 4 vCPUs (AMD EPYC).", "Together these used 4.9 vCPU-minutes."]}}